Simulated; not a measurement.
{"formula": "ReB2", "space_group": "P6_3/mmc", "property": "relaxed structure and ground state", "method": {"name": "r²SCAN0", "program": "dft", "in_general": "The crystal is relaxed with density functional theory in a plane-wave PAW code, using r²SCAN0, a hybrid of r²SCAN with a quarter of exact exchange, with spin. DFT starts from a learned potential's guess (PET-MAD or PET-OMat) where that lies near the starting structure, and from the starting structure too where the guess goes far. A few collinear magnetic orders are tried wherever a moment survives, and the relaxation keeps the starting symmetry unless such an order lowers it. All this is at 0 K, for perfectly ordered crystals, without zero-point energy, spin–orbit coupling, a Hubbard U or long-range dispersion forces. Here r²SCAN relaxes each crystal first and searches its magnetic orders. r²SCAN0 then relaxes it again on a coarser k-mesh, and its energy is corrected to the usual mesh by the change that r²SCAN shows between the two. In HSE06, where we tested it, that leaves an error of about 2 meV per atom in an insulator, and up to 20 in a metal. Where both functionals give a crystal no moments and a gap of over 0.15 eV, and r²SCAN shows that the coarser mesh displaces its structure, that is corrected in the same way."}, "notes": ["r²SCAN0 began from r²SCAN's result, and ran on a coarser k-mesh. Its energy is corrected to the usual mesh by the change that r²SCAN shows between the two, which in a metal leaves it uncertain by 5 to 20 meV per atom."], "structure": {"cell": {"a": 2.884, "c": 7.426}, "sites": [["Re", "2c", "1/3", "2/3", 0.25], ["B", "4f", "1/3", "2/3", 0.5486]], "relaxed_in": "r²SCAN0", "starting_structure": "a measured one from the Crystallography Open Database", "before_relaxation": {"space_group": "P6_3/mmc", "cell": {"a": 2.9, "c": 7.478}, "sites": [["Re", "2c", "1/3", "2/3", 0.25], ["B", "4f", "1/3", "2/3", 0.548]]}}, "values": {"volume_Å3_per_atom": 8.91, "density_g_per_cm3": 12.9, "formation_energy_eV_per_atom": -0.524, "band_gap_eV": 0.0, "magnetic_order": "none"}, "measured": ["Measured at an unlisted temperature: a = 2.900 Å and c = 7.478 Å (Acta Crystallographica, 1962; COD 2310090). The relaxed volume is 1.8% smaller. In the measured cell, the relaxed fractional coordinates put every atom within 0.01 Å of its measured place."], "notes_on_the_results": {"notes": ["Relaxed ReB₂: space group P6_3/mmc, 6 atoms in the primitive cell, 8.91 Å³ per atom, 12.90 g/cm³", "Neighbours: Re has 8 B (2 at 2.22 and 6 at 2.24 Å) and 6 Re at 2.88 Å. B has 3 B at 1.81 Å and 4 Re (1 at 2.22 and 3 at 2.24 Å).", "Formation energy: −0.524 eV per atom, from hcp Re (space group P6_3/mmc) and α-rhombohedral B (space group R-3m).", "Magnetism: no moments. No lower state with moments came from a search in r²SCAN, or from a start with high spins in r²SCAN0.", "r²SCAN had relaxed the crystal to 9.07 Å³ per atom.", "Band gap (r²SCAN0): none, so it is a metal."]}, "run_times": {"this_calculation": ["r²SCAN single point, 7 runs (6 atoms): from 2 s (324 k-points) to 9 s (720 k-points, spin-polarised, light settings) on 4 vCPUs (AMD EPYC), summing to 40 s.", "r²SCAN relaxation, 2 runs (6 atoms): 12 s (2,023 k-points, 4 steps) and 16 s (845 k-points, 5 steps) on 4 vCPUs (AMD EPYC).", "r²SCAN0 single point, 3 runs (6 atoms, 324 k-points): from 20 s to 64 s (spin-polarised) on 16 vCPUs (AMD EPYC), summing to 1.8 min.", "r²SCAN0 relaxation (6 atoms, 324 k-points, 6 steps): 58 s on 16 vCPUs (AMD EPYC).", "Together these used 49 vCPU-minutes."]}}